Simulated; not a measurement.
{"formula": "Ba2Ag2Au", "space_group": "Amm2", "property": "Bader charges", "method": {"name": "r²SCAN, with Bader's analysis of the density", "program": "our DFT code", "known_error": "In our tests on over 100 crystals, our DFT code's and VASP's mean charges of an element differed by 0.01 e in the median, and by about 0.3 e at most, in perchlorates, where our DFT code's match a calculation with all the electrons."}, "notes": ["Sites are numbered by element in the order of the structure's list, and are given only where an element's atoms differ by 0.05 e or more.", "A Bader charge is not an oxidation state: in a salt it's usually smaller, and in an alloy it also counts how the atoms share the space.", "Our own script averages the atoms' charges, and gives any maximum of the density on a bond between two like atoms of a non-metal or metalloid to those atoms.", "Electrons between the atoms, as in an electride, count as an atom's unless the density has a maximum there.", "The values leave out spin–orbit coupling."], "values": {"mean_charges_e": {"Ba": 1.23, "Ag": -0.71, "Au": -1.03}, "charges_of_unlike_sites_e": {"Ag1": -0.63, "Ag2": -0.79}, "mean_basin_volumes_Å3": {"Ba": 29.2, "Ag": 32.6, "Au": 31.9}}, "structure": {"cell": {"a": 4.361, "b": 4.681, "c": 15.233}, "sites": [["Ba", "2a", 0, 0, 0], ["Ba", "2a", 0, 0, 0.2558], ["Ag", "2b", 0.5, 0, 0.4366], ["Ag", "2b", 0.5, 0, 0.6285], ["Au", "2b", 0.5, 0, 0.8226]], "relaxed_in": "r²SCAN", "starting_structure": "a calculated one from the Alexandria database"}, "ground_state": {"method": "r²SCAN", "program": "our DFT code", "energy_above_hull_meV_per_atom": 56, "magnetic_order": "none"}, "notes_on_the_results": {"notes": ["The remaining notes are on the crystal's structure and ground state.", "Another structure of this formula, one from Alexandria in space group C2/m, lies 25 meV per atom below the crystal."]}, "run_times": {"this_property": ["Our DFT code, r²SCAN single point with Bader charges (5 atoms, 576 k-points): 60 s on 4 vCPUs (Intel Xeon)."]}}